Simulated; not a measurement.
{"formula": "MgFeRu2C", "space_group": "P4/mmm", "property": "magnetic ground state among collinear orders", "method": {"name": "r²SCAN", "program": "dft", "known_error": "On metals of V to Ni other than oxides and halides in our tests, it told rightly whether a magnet has a net moment or is an antiferromagnet in 82 of 96, made strong magnets' net moments 14% too large on average, and gave moments to 13 of 22 that have no magnetic order. Its competing phases and elements may have used any of our builds. Put on one zero, their energies agreed within 0.13 meV per atom in nine of ten, but about one magnetic run in fifty ended in another state."}, "notes": ["The moments are spins alone, and a site's is that within a sphere whose radius is about 0.4 of its atom's shortest bond.", "r²SCAN puts the magnetic metals Cr, Fe and Co too low in energy beside many of their compounds, so one that has been made can seem unstable, most of all where that element is among its competing phases.", "Plain r²SCAN's moments in the antiferromagnetic metals that we tested were about right where the measured ones are large, but 1 to 2 μB too high where those are about 2 μB or less. Plain r²SCAN also gives moments, small or large, to many metals that have no magnetic order."], "caution": "Some of these results are doubtful; see the notes after them.", "values": {"magnetic_order": "antiferromagnetic", "kind_of_order_is_decided_in_this_method": true, "net_moment_μB_per_formula_unit": 0.0, "site_moments_μB": {"Fe": [2.49, -2.49], "C": [0.04, -0.04]}, "list_of_orders": [{"order": "the ground state's order (spins opposed in none of the Fe–Fe pairs at 3.84 Å and all at 4.07 Å)", "energy_meV_per_magnetic_atom": -218}, {"order": "spins opposed in all of the Fe–Fe pairs at 3.84 Å and none at 4.07 Å", "energy_meV_per_magnetic_atom": -145}, {"order": "spins opposed in none of the Fe–Fe pairs at 3.84 Å and half at 4.07 Å", "energy_meV_per_magnetic_atom": -118}, {"order": "spins opposed in all of the Fe–Fe pairs at 3.84 Å and all at 4.07 Å", "energy_meV_per_magnetic_atom": -98}, {"order": "parallel spins", "energy_meV_per_magnetic_atom": 0}]}, "structure": {"cell": {"a": 4.068, "c": 3.811}, "sites": [["Mg", "1a", 0, 0, 0], ["Fe", "1c", 0.5, 0.5, 0], ["Ru", "2e", 0, 0.5, 0.5], ["C", "1d", 0.5, 0.5, 0.5]], "relaxed_in": "r²SCAN", "starting_structure": "a calculated one from the Alexandria database"}, "ground_state": {"method": "r²SCAN", "program": "dft", "energy_above_hull_meV_per_atom": 61}, "notes_on_the_results": {"notes": ["By their coarse meshes of k-points, the list's energies can be several meV off.", "Spins are parallel out to 3.81 Å, and opposed in all of the Fe–Fe pairs at 4.07 Å and in all at 5.57 Å. The spins form alternating (110) layers, 2.9 Å apart.", "This is the lowest state found from eight collinear starts. The list's distances and energies, per Fe, are from rougher runs with fewer k-points, on the structure relaxed from parallel spins. With the two compared states relaxed and with the full k-points, this state lies 221 meV per Fe below parallel spins. The list leaves out further states, from −85 up."]}}